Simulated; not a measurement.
{"formula": "Nb5Si3N", "space_group": "P6_3/mcm", "property": "plasma frequency and Fermi velocity", "method": {"name": "r²SCAN", "program": "The DFT code and BoltzTraP2 26.3.1", "known_error": "In our tests on 28 metals, its plasma frequencies missed the measured ones by 13% in the median and were mostly too high, most of all in the magnets Fe and FeSn, at 1.7 and 2.6 times the measured."}, "notes": ["BoltzTraP2 interpolated the bands from 3000 irreducible k-points. The sums over the Fermi surface are at 300 K, without spin–orbit coupling. The plasma frequency is Drude's, unscreened. All electrons are taken to have one mean free path λ, which isn't calculated. Correlations that make electrons heavier are left out."], "structure": {"cell": {"a": 7.499, "c": 5.374}, "sites": [["Nb", "4d", "1/3", "2/3", 0], ["Nb", "6g", 0.2327, 0, 0.25], ["Si", "6g", 0.5934, 0, 0.25], ["N", "2b", 0, 0, 0]], "relaxed_in": "r²SCAN", "starting_structure": "a calculated one from the Materials Project"}, "values": {"plasma_frequency_eV": 3.4, "rms_fermi_velocity_1e5_m_per_s": 4.33, "resistivity_times_mean_free_path_1e-16_ohm_m2": 19.3, "lowest_plasma_frequency_eV": 3.04, "highest_plasma_frequency_eV": 4.03, "resistivity_times_mean_free_path_along_best_axis_1e-16_ohm_m2": 13.1, "resistivity_times_mean_free_path_along_worst_axis_1e-16_ohm_m2": 25.4}, "ground_state": {"method": "r²SCAN", "program": "dft", "energy_above_hull_meV_per_atom": 3, "magnetic_order": "none"}, "notes_on_the_results": {"notes": ["The plasma frequency is 3.04 eV in the ab plane and 4.03 along c, with a root mean square of 3.40. On their own k-mesh, these sums have 0.34 states per eV and atom at the Fermi level.", "The resistivity times λ is 25.4 × 10⁻¹⁶ Ω m² in the ab plane and 13.1 along c, with a harmonic mean of 19.3."]}, "run_times": {"this_property": ["r²SCAN single point with band energies, 13 runs (18 atoms, 216 k-points): from 12 s (bands at 40 k-points) to 51 s (bands at 1,152 k-points) on 16 vCPUs, summing to 6.8 min.", "BoltzTraP2, band interpolation and Boltzmann transport, 6 runs (18 atoms): from 5 s (9 bands, 84 irreducible k-points) to 1.9 min (9 bands, 3,000 irreducible k-points) on 4 vCPUs (AMD EPYC), summing to 2.7 min.", "Together these used 2.0 vCPU-hours."]}}